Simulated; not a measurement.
{"formula": "ZrGeTe4", "space_group": "Cmc2_1", "property": "relaxed structure and ground state", "method": {"name": "PBE0", "program": "dft", "in_general": "The crystal is relaxed with density functional theory in a plane-wave PAW code, using PBE0, a hybrid functional with a quarter of exact exchange, with spin. DFT starts from a learned potential's guess (PET-MAD or PET-OMat) where that lies near the starting structure, and from the starting structure too where the guess goes far. A few collinear magnetic orders are tried wherever a moment survives, and the relaxation keeps the starting symmetry unless such an order lowers it. All this is at 0 K, for perfectly ordered crystals, without zero-point energy, spin–orbit coupling, a Hubbard U or long-range dispersion forces. Here r²SCAN relaxes each crystal first and searches its magnetic orders. PBE0 then relaxes it again on a coarser k-mesh, and its energy is corrected to the usual mesh by the change that r²SCAN shows between the two. In HSE06, where we tested it, that leaves an error of about 2 meV per atom in an insulator, and up to 20 in a metal. Where both functionals give a crystal no moments and a gap of over 0.15 eV, and r²SCAN shows that the coarser mesh displaces its structure, that is corrected in the same way.", "caveats": ["Here k is in the reciprocal axes of the conventional cell. PBE0 is meant for wide gaps. In our tests, those that it put under 5 eV were 0.5 eV too wide on average, though ZnO's and AgCl's were a little too narrow.", "Spin–orbit coupling, which is left out, may narrow this gap. In our tests on 257 tellurides, pooled over methods from PBE and r²SCAN to hybrids and G₀W₀, it took 0.2 eV off the gap in the median, and up to 0.6."]}, "values": {"volume_Å3_per_atom": 31.58, "density_g_per_cm3": 5.91, "formation_energy_eV_per_atom": -0.639, "band_gap_eV": 1.54, "least_direct_gap_eV": 1.62, "magnetic_order": "none"}, "structure": {"cell": {"a": 4.008, "b": 17.103, "c": 11.056}, "sites": [["Zr", "4a", 0, 0.1574, 0], ["Ge", "4a", 0, 0.2707, 0.1907], ["Te", "4a", 0, 0.1277, 0.7259], ["Te", "4a", 0, 0.2248, 0.423], ["Te", "4a", 0, 0.3928, 0.6846], ["Te", "4a", 0, 0.4686, 0.469]], "relaxed_in": "PBE0", "starting_structure": "a measured one from the Crystallography Open Database", "before_relaxation": {"space_group": "Cmc2_1", "cell": {"a": 3.979, "b": 15.93, "c": 10.996}, "sites": [["Zr", "4a", 0, 0.1516, 0], ["Ge", "4a", 0, 0.2722, 0.1904], ["Te", "4a", 0, 0.1187, 0.7267], ["Te", "4a", 0, 0.221, 0.4236], ["Te", "4a", 0, 0.4, 0.6875], ["Te", "4a", 0, 0.4846, 0.4709]]}}, "measured": ["Measured at 150 K: a = 3.979 Å, b = 15.930 Å and c = 10.996 Å (Lee et al., Acta Crystallographica E, 2007; COD 2215468). The relaxed volume is 8.7% larger. In the measured cell, the relaxed fractional coordinates put every atom within 0.26 Å of its measured place."], "notes_on_the_results": {"notes": ["Relaxed ZrGeTe₄: space group Cmc2_1, 12 atoms in the primitive cell, 31.58 Å³ per atom, 5.91 g/cm³", "Neighbours: Zr has 1 Ge at 2.86 Å and 7 Te at 2.96 to 3.07 Å. Ge has 5 Te (2 at 2.68, 1 at 2.69 and 2 at 3.44 Å) and 1 Zr at 2.86 Å [2 more Te at 3.57 Å]. Te1 has 2 Ge at 2.68 Å (97° apart) and 1 Zr at 3.07 Å. Te2 has 1 Ge at 2.69 Å and 2 Zr at 2.97 Å. Te3 has 1 Te at 2.71 Å, 2 Zr at 2.99 Å and 2 Ge at 3.44 Å. Te4 has 1 Te at 2.71 Å and 2 Zr at 2.96 Å.", "The strongest bonds, judged by their lengths, form layers, and the shortest contact between those is Te–Te at 3.94 Å.", "DFT ends in this structure both from the starting structure and from a learned potential's guess. Those two relaxations were in r²SCAN, from whose result PBE0 went on.", "Formation energy: −0.639 eV per atom, from hcp Zr (space group P6_3/mmc), Ge (space group Fd-3m) and trigonal Te (space group P3_121).", "Magnetism: no moments.", "r²SCAN had relaxed the crystal to 31.45 Å³ per atom.", "Band gap (PBE0): 1.54 eV, indirect, from the zone-boundary point k = (0, 1, 0) to a point near k = (0, 0, 0.47). The least direct gap is 1.62 eV, at the zone-boundary point k = (0, 1, 0). Spin–orbit coupling, which is left out, may narrow this gap. In our tests on 257 tellurides, pooled over methods from PBE and r²SCAN to hybrids and G₀W₀, it took 0.2 eV off the gap in the median, and up to 0.6. On this structure r²SCAN's gap is 0.65 eV, and its least direct gap is 0.76 eV. Here k is in the reciprocal axes of the conventional cell. PBE0 is meant for wide gaps. In our tests, those that it put under 5 eV were 0.5 eV too wide on average, though ZnO's and AgCl's were a little too narrow."]}, "run_times": {"this_calculation": ["r²SCAN single point, 6 runs (12 atoms): from 10 s (24 k-points) to 52 s (160 k-points) on 4 vCPUs, summing to 2.7 min.", "r²SCAN relaxation, 2 runs (12 atoms): 10 s (120 k-points, 2 steps) and 22 s (81 k-points, 8 steps) on 16 vCPUs (AMD EPYC).", "r²SCAN relaxation, 2 runs (12 atoms): 15 s (24 k-points, 4 steps) and 22 s (48 k-points, 6 steps) on 4 vCPUs (AMD EPYC).", "PBE0 relaxation (12 atoms, 24 k-points, 7 steps): 2.8 min on 16 vCPUs (AMD EPYC).", "r²SCAN single point with band energies, 2 runs (12 atoms, 81 k-points): 16 s (bands at 33 k-points) and 28 s (bands at 106 k-points) on 16 vCPUs (AMD EPYC).", "r²SCAN single point with band energies (12 atoms, 81 k-points, bands at 9 k-points): 23 s on 4 vCPUs (Intel Xeon).", "PBE0 single point (12 atoms, 60 k-points): 47 s on 32 vCPUs (Intel Xeon).", "PBE0 single point with band energies (12 atoms, 60 k-points, bands at 4 k-points): 44 s on 32 vCPUs (AMD EPYC).", "Together these used 2.1 vCPU-hours."]}}